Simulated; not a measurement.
{"formula": "Sc4RhPdGa2", "space_group": "R-3m", "property": "orbital make-up of the electronic states", "method": {"name": "r²SCAN, with Löwdin's projections of the states", "program": "our DFT code", "known_error": "In our tests on 61 crystals, our DFT code and VASP agreed within 0.05 eV on a centre and 1 point on a share nine times in ten, but another choice of orbitals often changes a share by 10 to 60% of itself, and typically moves a centre by 0.1 eV, or by 0.3 for an early metal's d and 0.7 for a metal's p."}, "notes": ["Our DFT code projects the states on free atoms' orbitals, made orthogonal by Löwdin's method, and our own script averages over energy, so counts and shares are approximate.", "A shell's centre is the mean energy of the middle 80% of its filled states, over all its element's atoms, and its marks are the means around their 10% and 90% points. Its count includes its share of the bonds, so a formally empty shell has one too.", "Energies are from the Fermi level, and states are counted down to −12 eV, or −17 for Sc 3d, Ga 4s and Ga 4p. A shell may have gaps between its marks, so its centre is a mean and needn't be a level. Weight in a distant band can pull a mark far out, and the centre too.", "Densities of states are of both spins, and are converged to about 5%, except beside narrow peaks and in dips. Those at the Fermi level are averaged over about 0.1 eV, so beside a steep edge they take in its tail.", "The rest of the states lies in shells that aren't named, such as most elements' outer s, or in no orbital, as between the atoms. Most metals' empty p shells aren't projected on, so their neighbours' counts and shares take in part of that weight.", "The d shell of Sc is wide enough to take in part of the neighbours' states, so its weight in the filled states and at the Fermi level can be too high."], "values": {"filled_shells": {"Sc 3d": {"electrons_per_atom": 1.8, "centre_eV": -2.17, "lower_mark_eV": -4.9, "upper_mark_eV": -0.4}, "Rh 4d": {"electrons_per_atom": 8.3, "centre_eV": -2.74, "lower_mark_eV": -3.6, "upper_mark_eV": -1.6}, "Pd 4d": {"electrons_per_atom": 9.2, "centre_eV": -3.55, "lower_mark_eV": -4.1, "upper_mark_eV": -2.4}, "Ga 4s": {"electrons_per_atom": 1.3, "centre_eV": -6.72, "lower_mark_eV": -7.8, "upper_mark_eV": -2.5}, "Ga 4p": {"electrons_per_atom": 2.7, "centre_eV": -2.47, "lower_mark_eV": -4.4, "upper_mark_eV": -0.6}}, "states_at_the_fermi_level_per_eV_per_atom": 0.54, "mean_states_per_eV_per_atom_in_ranges_from_the_fermi_level": {"−1.5 to 0 eV": 0.55, "−0.3 to 0 eV": 0.53, "0 to 0.3 eV": 0.57, "0 to 1.5 eV": 1.0}, "shares_at_the_fermi_level_percent": {"Sc 3d": 49, "Ga 4p": 20, "Rh 4d": 13, "Pd 4d": 6, "Ga 4s": 2, "the rest": 10}, "states_at_the_fermi_level_per_eV_per_atom_of_its_element": {"Sc 3d": 0.53, "Rh 4d": 0.57, "Pd 4d": 0.28, "Ga 4s": 0.034, "Ga 4p": 0.44}}, "structure": {"cell": {"a": 4.674, "c": 22.881}, "sites": [["Sc", "6c", 0, 0, 0.1234], ["Sc", "6c", 0, 0, 0.3737], ["Rh", "3a", 0, 0, 0], ["Pd", "3b", 0, 0, 0.5], ["Ga", "6c", 0, 0, 0.2493]], "relaxed_in": "r²SCAN", "starting_structure": "a calculated one from the Alexandria database"}, "ground_state": {"method": "r²SCAN", "program": "our DFT code", "energy_above_hull_meV_per_atom": 38, "magnetic_order": "none"}, "notes_on_the_results": {"notes": ["Within 1.5 eV of the Fermi level the density of states, per eV and atom and averaged over about 0.1 eV, is highest (1.60) at +1.15 eV. Within 1.5 eV of the Fermi level it is lowest (0.45) at −0.50 eV."]}, "run_times": {"this_property": ["Our DFT code, r²SCAN single point with density of states (8 atoms, 9×9×9 k-mesh, 17×17×17 k-mesh for the density of states): 26 s on 16 vCPUs (AMD EPYC)."]}}